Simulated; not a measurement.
{"material": "amorphous SiO₂/largely crystalline HfO₂ with an oxide layer of 50% Ge and 50% Rb, at 3.6×10¹⁴ cations/cm²", "family": "thinner and thicker dipole layers between amorphous silica and largely crystalline hafnia", "design": {"dopant": "Rb", "codopant": "Ge", "share": 50, "cations": 4}, "added_cations_1e14_per_cm2": {"Ge": 1.81, "Rb": 1.81}, "method": "Learned potentials made this structure. NEP89 quenched the two films, and PET-MAD relaxed them, and then, with every mass set to 25 u, melted the middle of the stack at 5000 K, held it at 3200 K for 4.5 ps, cooled it to 1400 K in 9 ps and then to 100 K, and relaxed it. r²SCAN at 500 eV (PAW, Γ point, dipole correction) then relaxed it for up to 12 steps, towards 0.12 eV/Å. Atoms tagged 0 stayed where the potentials put them, and those tagged 2 moved as one body. The undoped stacks' and crystalline oxides' values were calculated beforehand in the DFT code, with the same PAW files. A threshold shift is the vacuum step of a blank, which is the same stack with a layer of HfO₂, less this stack's. The blank's layer has as many cations as this one. What HSE06 adds to the blank is taken from a blank with eight. No cell was tested for whether bonds still join the silica to the hafnia.", "check_against_measurements": "At this dose the method failed its check. With La, Al and Y, mean shifts from the blank were 0.165 V off, where predicting no shift gives 0.166, though the three came out in the measured order. From the stack with no layer, which wasn't the check's zero, they were 0.05 V off. The measured values were interpolated or scaled from other doses, and the other elements and quantities are unchecked at this one. No measured shift was compared for Ge. No measured shift was compared for Rb.", "limits": "There is no silicon channel, gate metal or fixed charge, and the layer was put at the interface by hand. The potentials have no explicit long-range electrostatics. PET-MAD's energies favour large dipoles more than r²SCAN's do, so it probably exaggerates differences between layers. The slab's free faces can set its gap. The melt's height is fixed by an assumed volume for each oxide, which the added thickness mostly repeats.", "note": "This is one small glass. Its step scatters from glass to glass by 0.6 to 1.2 V, depending on the layer, so only the mean of many is a prediction. A state's shares are as the DFT code divides it among the atoms, and another division would give other shares.", "zero_of_the_shifts": "The blank only adds HfO₂ to HfO₂, which should shift nothing, yet its vacuum step lies 0.21 ± 0.05 V from that of the stack with no layer, for an unknown cause. So the zero of these shifts is unsure by about that much, and those from the blank were mostly more negative than the measured ones.", "threshold_shift_of_all_cells_V": {"mean": -0.811, "standard_error": 0.086, "cells": 125, "mean_from_the_stack_with_no_layer": -0.596}, "r2SCAN": {"vacuum_step_hafnia_less_silica_eV": -2.77, "slab_gap_eV": 1.47, "highest_filled_state_shares": {"O": 0.94, "Si": 0.06, "Hf": 0.0, "Rb": 0.0, "Ge": 0.0}, "lowest_empty_state_shares": {"O": 0.47, "Si": 0.0, "Hf": 0.41, "Rb": 0.01, "Ge": 0.11}, "threshold_shift_V": 1.85, "largest_force_left_eV_per_angstrom": 0.106, "dopants": {"Ge": {"effective_coordination_number": 4.41, "oxygen_bond_angstrom": 1.804, "share_of_its_oxygens_on_Si": 0.22, "share_of_its_oxygens_on_Hf": 0.78}, "Rb": {"effective_coordination_number": 5.81, "oxygen_bond_angstrom": 3.019, "share_of_its_oxygens_on_Si": 0.55, "share_of_its_oxygens_on_Hf": 0.55}}, "Si_O_Si_bridges": 45, "oxygens_on_one_Si": 6, "O_O_bonds": 0}, "structure_from_the_learned_potentials": {"cell_angstrom": [10.5, 10.5, 28.0], "elements": "O Si O Si O O O O O O Si O Si O O O O Si O Si O O O Si O O Si O O O O Si Si Si O O Si O Si O O O O O O O Si Si Si O Si O Si Si O Si O O O O Si O Si Si O O O O O O Si O O Hf O O Hf Hf Hf Hf O Hf O O Hf O Hf Hf Hf Hf O Hf O O O Hf O O Hf Hf O O O O O O O O O O O Hf Hf O O O O O Hf O Hf Hf O Hf Hf O O O Hf O O O O O O O Hf O O O O O O O O O Rb Ge O Rb Ge O O", "tags": "011100111010010010100100011001100000111000110001110100000111101111111011211212222112122221111221122112222122121211212221211211122221121111121211111111111", "positions_angstrom": [[3.092, 1.121, 7.665], [0.368, 9.281, 12.655], [5.293, 5.81, 9.949], [5.748, 9.044, 10.904], [2.183, 6.984, 5.873], [3.866, 6.94, 7.914], [1.77, 2.311, 9.54], [9.593, 8.647, 9.073], [3.325, 1.052, 12.045], [9.058, 6.115, 8.583], [2.872, 10.22, 11.169], [5.565, 9.463, 7.506], [1.804, 0.98, 8.63], [0.129, 6.6, 10.564], [3.583, 2.873, 5.85], [0.832, 9.074, 6.512], [8.604, 1.601, 10.387], [8.568, 6.41, 7.072], [2.001, 10.376, 9.816], [7.041, 9.083, 8.068], [3.903, 4.361, 8.148], [10.243, 7.799, 12.893], [1.005, 6.893, 8.185], [4.42, 4.039, 6.633], [9.868, 6.897, 6.183], [5.392, 7.724, 11.782], [7.015, 0.054, 13.309], [9.535, 0.22, 5.504], [8.294, 2.97, 8.133], [0.208, 1.972, 11.866], [4.268, 9.619, 10.633], [8.001, 0.454, 6.036], [0.483, 0.132, 6.238], [3.167, 1.306, 6.059], [6.786, 10.088, 5.299], [8.024, 4.979, 6.45], [2.584, 5.281, 11.636], [6.701, 5.646, 12.273], [7.915, 4.606, 12.089], [7.524, 7.674, 7.314], [7.779, 2.079, 5.858], [0.487, 0.898, 7.685], [6.694, 8.826, 9.64], [9.344, 5.333, 12.483], [7.997, 10.326, 7.566], [5.934, 3.531, 6.84], [3.774, 6.914, 6.27], [8.712, 3.092, 9.681], [0.929, 2.934, 10.743], [1.964, 9.275, 12.182], [7.532, 3.424, 6.782], [4.051, 5.538, 12.302], [3.947, 5.738, 9.021], [5.308, 9.598, 5.909], [4.627, 8.132, 5.558], [0.841, 7.464, 6.661], [4.285, 0.281, 5.492], [7.776, 4.077, 10.571], [6.593, 9.997, 11.886], [9.981, 10.025, 11.524], [9.395, 1.014, 11.665], [4.343, 5.45, 5.805], [10.172, 7.199, 9.128], [5.375, 6.133, 11.533], [10.209, 3.672, 9.973], [1.505, 6.009, 12.63], [2.002, 3.78, 11.607], [2.739, 5.804, 10.113], [8.431, 0.932, 13.037], [1.712, 0.873, 5.427], [10.495, 6.423, 12.112], [5.732, 0.96, 13.824], [3.862, 3.159, 20.695], [4.091, 10.248, 18.637], [8.228, 10.064, 17.008], [9.062, 8.406, 22.649], [3.898, 6.847, 18.445], [10.359, 3.155, 22.277], [2.448, 8.407, 21.176], [5.111, 3.155, 22.279], [6.583, 10.155, 20.887], [1.614, 1.163, 16.345], [2.418, 7.225, 16.995], [9.111, 6.654, 20.692], [6.738, 1.314, 17.441], [9.062, 1.408, 22.649], [10.359, 6.654, 22.277], [10.36, 10.154, 22.278], [7.696, 1.405, 21.174], [9.216, 0.213, 15.23], [0.008, 8.241, 18.514], [6.53, 5.2, 17.297], [10.462, 1.766, 15.498], [9.111, 10.154, 20.692], [3.813, 8.408, 22.653], [6.47, 3.116, 14.672], [5.402, 6.905, 16.923], [3.813, 4.912, 22.653], [2.447, 4.908, 21.178], [9.224, 6.52, 18.59], [2.927, 1.049, 14.846], [1.003, 4.905, 22.7], [3.813, 1.408, 22.652], [9.062, 4.907, 22.65], [1.334, 6.657, 20.888], [0.326, 9.923, 16.763], [9.113, 3.155, 20.691], [6.256, 8.404, 22.697], [7.947, 1.177, 18.998], [6.584, 3.155, 20.888], [5.168, 1.487, 18.804], [5.11, 10.154, 22.278], [3.962, 3.135, 18.523], [0.097, 1.482, 18.352], [6.255, 1.405, 22.7], [7.076, 4.783, 15.454], [1.333, 3.155, 20.89], [1.334, 10.157, 20.889], [7.697, 4.905, 21.174], [4.567, 3.178, 13.917], [2.446, 1.406, 21.178], [6.731, 8.466, 17.469], [2.221, 2.957, 17.17], [7.696, 8.406, 21.174], [9.495, 10.284, 18.594], [5.612, 10.18, 17.082], [2.624, 8.525, 19.107], [3.862, 10.156, 20.694], [5.11, 6.654, 22.278], [6.583, 6.655, 20.887], [3.862, 6.658, 20.693], [7.946, 8.447, 19.064], [7.555, 9.607, 14.475], [1.004, 8.406, 22.701], [7.706, 5.126, 18.96], [10.306, 4.9, 18.087], [0.828, 3.343, 18.696], [4.831, 5.011, 18.497], [7.666, 1.759, 15.651], [1.004, 1.404, 22.701], [2.692, 1.472, 19.123], [6.255, 4.904, 22.699], [2.425, 4.62, 19.111], [8.006, 6.846, 17.026], [7.696, 3.432, 13.155], [5.727, 3.125, 16.965], [10.022, 4.469, 15.101], [1.526, 8.652, 17.592], [5.15, 8.434, 18.833], [3.638, 7.886, 14.423], [3.99, 1.577, 13.587], [0.183, 9.972, 14.083], [2.736, 10.011, 17.124]]}, "structure_after_r2SCAN": {"cell_angstrom": [10.5, 10.5, 28.0], "elements": "O Si O Si O O O O O O Si O Si O O O O Si O Si O O O Si O O Si O O O O Si Si Si O O Si O Si O O O O O O O Si Si Si O Si O Si Si O Si O O O O Si O Si Si O O O O O O Si O O Hf O O Hf Hf Hf Hf O Hf O O Hf O Hf Hf Hf Hf O Hf O O O Hf O O Hf Hf O O O O O O O O O O O Hf Hf O O O O O Hf O Hf Hf O Hf Hf O O O Hf O O O O O O O Hf O O O O O O O O O Rb Ge O Rb Ge O O", "tags": "011100111010010010100100011001100000111000110001110100000111101111111011211212222112122221111221122112222122121211212221211211122221121111121211111111111", "positions_angstrom": [[3.092, 1.121, 7.665], [0.439, 9.356, 12.616], [5.297, 5.78, 9.944], [5.803, 9.057, 10.937], [2.183, 6.984, 5.873], [3.866, 6.94, 7.914], [1.763, 2.317, 9.535], [9.592, 8.668, 9.064], [3.38, 1.149, 12.039], [9.058, 6.115, 8.583], [2.943, 10.303, 11.172], [5.565, 9.463, 7.506], [1.804, 0.98, 8.63], [0.159, 6.643, 10.542], [3.583, 2.873, 5.85], [0.832, 9.074, 6.512], [8.586, 1.655, 10.414], [8.568, 6.41, 7.072], [2.062, 10.4, 9.824], [7.041, 9.083, 8.068], [3.903, 4.361, 8.148], [10.316, 7.88, 12.884], [1.005, 6.893, 8.185], [4.42, 4.039, 6.633], [9.868, 6.897, 6.183], [5.383, 7.712, 11.749], [7.068, 0.074, 13.387], [9.535, 0.22, 5.504], [8.294, 2.97, 8.133], [0.217, 2.016, 11.867], [4.358, 9.714, 10.692], [8.001, 0.454, 6.036], [0.483, 0.132, 6.238], [3.167, 1.306, 6.059], [6.786, 10.088, 5.299], [8.024, 4.979, 6.45], [2.57, 5.307, 11.616], [6.666, 5.618, 12.298], [7.947, 4.667, 12.056], [7.524, 7.674, 7.314], [7.779, 2.079, 5.858], [0.487, 0.898, 7.685], [6.717, 8.868, 9.655], [9.331, 5.453, 12.459], [7.997, 10.326, 7.566], [5.934, 3.531, 6.84], [3.774, 6.914, 6.27], [8.713, 3.133, 9.672], [0.933, 2.96, 10.727], [2.037, 9.343, 12.179], [7.532, 3.424, 6.782], [4.034, 5.554, 12.292], [3.947, 5.738, 9.021], [5.308, 9.598, 5.909], [4.627, 8.132, 5.558], [0.841, 7.464, 6.661], [4.285, 0.281, 5.492], [7.788, 4.147, 10.54], [6.672, 9.895, 12.01], [10.029, 10.075, 11.491], [9.418, 1.05, 11.65], [4.343, 5.45, 5.805], [10.161, 7.234, 9.106], [5.366, 6.123, 11.518], [10.212, 3.697, 9.966], [1.505, 6.042, 12.619], [2.003, 3.806, 11.596], [2.738, 5.826, 10.102], [8.497, 0.935, 13.061], [1.712, 0.873, 5.427], [10.51, 6.507, 12.08], [5.822, 1.059, 13.821], [4.188, 3.433, 20.632], [4.392, 10.518, 18.575], [8.508, 10.362, 16.984], [9.388, 8.679, 22.587], [4.206, 7.106, 18.368], [10.685, 3.428, 22.215], [2.774, 8.68, 21.114], [5.437, 3.428, 22.217], [6.908, 10.428, 20.825], [1.807, 1.401, 16.352], [2.693, 7.473, 16.957], [9.437, 6.928, 20.629], [7.017, 1.583, 17.428], [9.388, 1.681, 22.587], [10.685, 6.928, 22.215], [10.686, 10.427, 22.216], [8.022, 1.678, 21.111], [9.37, 0.436, 15.139], [0.318, 8.481, 18.516], [6.816, 5.481, 17.21], [10.641, 1.937, 15.466], [9.437, 10.427, 20.63], [4.139, 8.681, 22.59], [6.596, 3.293, 14.64], [5.681, 7.163, 16.836], [4.138, 5.185, 22.591], [2.772, 5.182, 21.115], [9.501, 6.799, 18.52], [3.054, 1.262, 14.822], [1.329, 5.179, 22.637], [4.138, 1.682, 22.59], [9.388, 5.18, 22.588], [1.66, 6.93, 20.826], [0.597, 10.12, 16.747], [9.438, 3.429, 20.629], [6.582, 8.678, 22.635], [8.274, 1.462, 18.955], [6.91, 3.428, 20.826], [5.473, 1.762, 18.794], [5.436, 10.428, 22.216], [4.27, 3.402, 18.433], [0.425, 1.737, 18.288], [6.581, 1.678, 22.638], [7.272, 4.974, 15.374], [1.659, 3.429, 20.828], [1.66, 10.43, 20.827], [8.023, 5.178, 21.112], [4.713, 3.314, 13.843], [2.772, 1.68, 21.115], [7.017, 8.74, 17.35], [2.472, 3.226, 17.104], [8.022, 8.679, 21.112], [9.802, 10.54, 18.537], [5.891, 10.472, 17.062], [2.941, 8.786, 19.056], [4.188, 10.43, 20.631], [5.436, 6.928, 22.215], [6.908, 6.928, 20.824], [4.188, 6.931, 20.631], [8.231, 8.708, 18.978], [7.604, 9.727, 14.634], [1.33, 8.679, 22.639], [8.002, 5.397, 18.894], [10.607, 5.183, 18.052], [1.138, 3.624, 18.644], [5.147, 5.281, 18.439], [7.834, 1.984, 15.592], [1.33, 1.678, 22.639], [3.001, 1.757, 19.059], [6.581, 5.177, 22.637], [2.738, 4.892, 19.047], [8.294, 7.095, 16.942], [7.821, 3.466, 13.11], [5.919, 3.363, 16.914], [10.2, 4.627, 15.023], [1.815, 8.905, 17.556], [5.457, 8.691, 18.747], [3.611, 7.764, 14.23], [4.116, 1.71, 13.535], [0.265, 10.067, 14.038], [2.998, 10.291, 17.113]]}, "run_times": ["melt and quench of 2 cells with the learned potential PET-MAD, 64 runs (153 atoms): 1,929 to 5,661 s each on 4 vCPUs (AMD EPYC, Intel Xeon).", "r²SCAN relaxation, 128 runs (153 atoms): 96 to 841 s each on 16 vCPUs (AMD EPYC, Intel Xeon).", "HSE06 single point, 4 runs (153 atoms): 446 to 728 s each on 16 vCPUs (AMD EPYC, Intel Xeon)."]}